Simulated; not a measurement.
{"formula": "Ba3AsN", "space_group": "P6_3/mmc", "property": "band gap", "method": {"name": "HSE06, without phonons or spin–orbit coupling, but for the values that name the coupling", "program": "dft", "known_error": "In our tests on 150 semiconductors to which it gave 1 to 4 eV, HSE06 missed the measured gap by 0.3 eV on average, and was up to about 1 eV too narrow in ionic ones."}, "values": {"band_gap_eV": 1.46, "gap_type": "direct", "valence_top_at": "Γ", "conduction_bottom_at": "Γ", "least_direct_gap_eV": 1.46, "band_gap_with_spin_orbit_eV": 1.42}, "structure": {"cell": {"a": 7.27, "c": 6.51}, "sites": [["Ba", "6h", 0.8351, 0.6702, 0.25], ["As", "2c", "1/3", "2/3", 0.25], ["N", "2a", 0, 0, 0]], "relaxed_in": "r²SCAN+rVV10", "starting_structure": "a calculated one from the Open Quantum Materials Database"}, "ground_state": {"method": "r²SCAN+rVV10", "program": "dft", "energy_above_hull_meV_per_atom": 0, "band_gap_eV": 1.06, "magnetic_order": "none"}, "notes_on_the_results": {"notes": ["The gap with spin–orbit coupling is HSE06's, less the 0.04 eV that the coupling takes from the gap in r²SCAN on this structure."]}, "run_times": {"this_property": ["HSE06 single point with band energies (10 atoms, 4×4×4 k-mesh, bands at 2 k-points): 28 s on 16 vCPUs (AMD EPYC).", "r²SCAN single point, 2 runs (10 atoms): 9 s (4×4×4 k-mesh) and 9 s (150 k-points) on 4 vCPUs (AMD EPYC).", "r²SCAN single point with band energies, 2 runs (10 atoms, 4×4×4 k-mesh): 8 s (bands at 3 k-points) and 15 s (bands at 40 k-points) on 4 vCPUs (AMD EPYC).", "r²SCAN+SOC single point with band energies (10 atoms, 4×4×4 k-mesh, with a search for the band edges over many further k-points): 15 s on 16 vCPUs (AMD EPYC).", "Together these used 14 vCPU-minutes.", "Of these, the runs added for a study of the band edges with spin–orbit coupling (methods run: r²SCAN, r²SCAN+SOC) used 6.7 vCPU-minutes.", "A calculation may also rest on runs that weren't added for it."]}}